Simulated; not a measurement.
{"material": "amorphous Y₀.₆Ga₀.₄O₁.₅ on Ge", "family": "amorphous insulators on silicon, germanium and other cubic channels", "design": {"channel": "Ge", "host": "Y", "guest": "Ga", "share": 0.4, "nitrogen": 0}, "what": "one periodic stack of amorphous Y₀.₆Ga₀.₄O₁.₅ and Ge(001), with two interfaces", "formula": "Ga21Y31Ge88O94", "method": "A stack is periodic, with two abrupt interfaces on Ge(001), and has no native oxide, interlayer, hydrogen or fixed charge. The insulator has just enough extra anions to take the electrons of the faces' cut bonds. The insulator was melted and quenched between the faces by the learned potential PET-MAD, with every mass set to 25 u, under restraints that keep the channel whole, its back bonds free of anions, the anions apart and the film unpolarised. Then r²SCAN relaxed it for up to about eight steps at one k-point, with the channel's inner planes held, and lined up the two sides by the potentials at their atoms. The insulator's edges are medians over 6 cells of the glass alone, which PET-MAD quenched and r²SCAN relaxed. They are from PBE0 with 1/ε∞ of exact exchange, in one snapshot of PET-MAD's zero-point and 300 K vibrations. The channel's edges are HSE06's at r²SCAN's lattice, with the valence edge raised as spin–orbit coupling raises r²SCAN's. The code is our DFT code, but for the channel's lattice and spin–orbit shift and the glass's ε∞, which are VASP's.", "check_against_measurements": {"summary": "This method failed its check, against internal photoemission from one group on 12 channels and photoemission from seven groups on silicon. Between channels, a change in the insulator's conduction edge over the channel's valence edge was 0.68 eV off (root mean square), where 0.5 was allowed and predicting no change gives 0.70. A change of insulator was 0.69 eV off for electrons, against 0.64, and 0.87 for holes, against 0.92. Without silica, both were about twice as far off as predicting no change. Against internal photoemission, the conduction edges of insulators other than silica lay 0.5 eV too low on silicon, on average, and 0.5 eV too high on germanium. Barriers for holes were 0.7 eV too high on average, and Al₂O₃'s and HfO₂'s on silicon 0.9 to 2.3 eV too high. Nine of the alloy channels weren't compared, SiGe among them. The channel's gap, which the barrier for electrons subtracts, is unchecked, as are the density, the permittivity and the bonds.", "properties": {}}, "caveats": ["The potential feels no long-range field, and it sets where the ions near the interface end up, and so the interface's dipole. Melting eight pairs again in r²SCAN moved their mean barriers by up to 0.7 eV, and the standard errors leave that out.", "A stack has a gap if r²SCAN gives it over 0.3 eV at its one k-point. The others are averaged in, and the mean is unsound if they are the majority.", "By our own rule, a cell is partly crystallised if its cations' strongest Bragg peak is over half a perfect crystal's. Glassy ones have 0.15 to 0.4 of it, and some lie between.", "The hybrid's gaps of these glasses can miss those of real films by about 2 eV either way. Silica's is 9.9 eV against a measured 8.9 (Afanas'ev and Stesmans, 2000)."], "this_stack": {"electron_barrier_ev": 1.666, "hole_barrier_ev": 3.198, "r2scan_gap_at_one_k_point_ev": 0.882}, "mean_of_all_stacks": {"electron_barrier_ev": 1.95, "hole_barrier_ev": 2.913, "percent_with_a_gap": 100.0}, "partly_crystallised": false, "strongest_bragg_peak_of_the_cations": 0.192, "mean_atom_of_the_channel_faces": {"bonds_to_insulator_anions": 2.062, "bonds_to_insulator_cations": 0.0, "bonds_along_the_face": 0.0, "share_with_under_four_bonds": 0.0}, "largest_force_left_ev_angstrom": 0.084, "quench_ps": 14.4, "structure_from_learned_potential": {"lattice_angstrom": [[11.361, 0.0, 0.0], [0.0, 11.361, 0.0], [0.0, 0.0, 31.777]], "sites_fractional": [["Ge", 0.9817, 0.9704, 0.4432], ["Ge", 0.2513, 0.2769, 0.4479], ["Ge", 0.0221, 0.5274, 0.4413], ["Ge", 0.2293, 0.7343, 0.4466], ["Ge", 0.5075, 0.0349, 0.4498], ["Ge", 0.7471, 0.2293, 0.4445], ["Ge", 0.4804, 0.4724, 0.4536], ["Ge", 0.7527, 0.7687, 0.4547], ["Ge", 0.1297, 0.3869, 0.3986], ["Ge", 0.3632, 0.1343, 0.4044], ["Ge", 0.126, 0.8692, 0.3993], ["Ge", 0.3796, 0.6198, 0.4068], ["Ge", 0.6254, 0.376, 0.4058], ["Ge", 0.8815, 0.1206, 0.4], ["Ge", 0.6184, 0.8796, 0.4071], ["Ge", 0.8627, 0.63, 0.4053], ["Ge", 0.0043, 0.2529, 0.3578], ["Ge", 0.2508, 0.0016, 0.3585], ["Ge", 0.9935, 0.7464, 0.3577], ["Ge", 0.2576, 0.5062, 0.3565], ["Ge", 0.4997, 0.2504, 0.3595], ["Ge", 0.7467, 0.9974, 0.3584], ["Ge", 0.5003, 0.7501, 0.3611], ["Ge", 0.7476, 0.4997, 0.3597], ["Ge", 0.125, 0.125, 0.3128], ["Ge", 0.375, 0.375, 0.3128], ["Ge", 0.125, 0.625, 0.3128], ["Ge", 0.375, 0.875, 0.3128], ["Ge", 0.625, 0.125, 0.3128], ["Ge", 0.875, 0.375, 0.3128], ["Ge", 0.625, 0.625, 0.3128], ["Ge", 0.875, 0.875, 0.3128], ["Ge", 0.0, 0.0, 0.2681], ["Ge", 0.25, 0.25, 0.2681], ["Ge", 0.0, 0.5, 0.2681], ["Ge", 0.25, 0.75, 0.2681], ["Ge", 0.5, 0.0, 0.2681], ["Ge", 0.75, 0.25, 0.2681], ["Ge", 0.5, 0.5, 0.2681], ["Ge", 0.75, 0.75, 0.2681], ["Ge", 0.125, 0.375, 0.2234], ["Ge", 0.375, 0.125, 0.2234], ["Ge", 0.125, 0.875, 0.2234], ["Ge", 0.375, 0.625, 0.2234], ["Ge", 0.625, 0.375, 0.2234], ["Ge", 0.875, 0.125, 0.2234], ["Ge", 0.625, 0.875, 0.2234], ["Ge", 0.875, 0.625, 0.2234], ["Ge", 0.0, 0.25, 0.1788], ["Ge", 0.25, 0.0, 0.1788], ["Ge", 0.0, 0.75, 0.1788], ["Ge", 0.25, 0.5, 0.1788], ["Ge", 0.5, 0.25, 0.1788], ["Ge", 0.75, 0.0, 0.1788], ["Ge", 0.5, 0.75, 0.1788], ["Ge", 0.75, 0.5, 0.1788], ["Ge", 0.125, 0.125, 0.1341], ["Ge", 0.375, 0.375, 0.1341], ["Ge", 0.125, 0.625, 0.1341], ["Ge", 0.375, 0.875, 0.1341], ["Ge", 0.625, 0.125, 0.1341], ["Ge", 0.875, 0.375, 0.1341], ["Ge", 0.625, 0.625, 0.1341], ["Ge", 0.875, 0.875, 0.1341], ["Ge", 0.0026, 0.9993, 0.0866], ["Ge", 0.2552, 0.2441, 0.0881], ["Ge", 0.0004, 0.5052, 0.0928], ["Ge", 0.2526, 0.7472, 0.0857], ["Ge", 0.5012, 0.0035, 0.086], ["Ge", 0.7532, 0.2416, 0.0857], ["Ge", 0.4988, 0.5049, 0.0886], ["Ge", 0.7482, 0.7513, 0.0882], ["Ge", 0.1312, 0.3854, 0.0508], ["Ge", 0.3708, 0.1187, 0.0376], ["Ge", 0.1235, 0.8714, 0.0407], ["Ge", 0.388, 0.6312, 0.0384], ["Ge", 0.6229, 0.3772, 0.0458], ["Ge", 0.8868, 0.1197, 0.0358], ["Ge", 0.6292, 0.879, 0.0402], ["Ge", 0.8966, 0.6413, 0.0477], ["Ge", 0.9966, 0.2912, 0.0019], ["Ge", 0.2496, 0.9797, 0.9884], ["Ge", 0.0073, 0.7543, 0.9857], ["Ge", 0.2705, 0.4812, 1.0], ["Ge", 0.4861, 0.2717, 0.9966], ["Ge", 0.7877, 0.957, 0.991], ["Ge", 0.4865, 0.7864, 0.9905], ["Ge", 0.7807, 0.4922, 0.0126], ["O", 0.7467, 0.997, 0.5551], ["O", 0.7469, 0.7524, 0.788], ["O", 0.557, 0.7657, 0.9429], ["O", 0.8636, 0.3722, 0.9858], ["O", 0.3455, 0.6874, 0.899], ["Y", 0.2378, 0.3416, 0.8111], ["O", 0.8772, 0.2158, 0.7543], ["O", 0.3702, 0.2042, 0.7749], ["O", 0.1224, 0.8059, 0.9498], ["O", 0.9233, 0.648, 0.5356], ["O", 0.9835, 0.9263, 0.5793], ["Ga", 0.4683, 0.1555, 0.5488], ["O", 0.5371, 0.7871, 0.7501], ["Ga", 0.1635, 0.9984, 0.7058], ["O", 0.5703, 0.0489, 0.7395], ["O", 0.8544, 0.2096, 0.6639], ["Y", 0.4301, 0.5834, 0.7755], ["O", 0.5708, 0.5251, 0.5961], ["O", 0.8018, 0.4925, 0.6292], ["Y", 0.4735, 0.8237, 0.884], ["O", 0.8121, 0.7127, 0.7096], ["O", 0.3046, 0.7232, 0.7407], ["O", 0.0591, 0.432, 0.5742], ["Ga", 0.5035, 0.2709, 0.8001], ["Ga", 0.7067, 0.4187, 0.7621], ["O", 0.2565, 0.155, 0.8571], ["Y", 0.75, 0.8214, 0.6546], ["O", 0.5484, 0.2965, 0.5418], ["O", 0.8781, 0.8374, 0.9719], ["O", 0.3628, 0.8767, 0.9731], ["O", 0.9533, 0.8921, 0.6814], ["O", 0.0568, 0.2593, 0.887], ["Y", 0.9204, 0.8146, 0.7521], ["Y", 0.9215, 0.577, 0.6752], ["O", 0.0512, 0.7422, 0.8033], ["Ga", 0.9571, 0.4899, 0.5334], ["Y", 0.4753, 0.703, 0.6227], ["Ga", 0.6667, 0.6878, 0.7361], ["O", 0.7703, 0.2192, 0.5837], ["O", 0.7424, 0.9842, 0.9377], ["O", 0.076, 0.9664, 0.7559], ["Ga", 0.6958, 0.0845, 0.6021], ["Y", 0.0596, 0.8019, 0.6292], ["O", 0.3235, 0.1379, 0.5732], ["O", 0.6477, 0.7765, 0.5965], ["O", 0.975, 0.6203, 0.9559], ["O", 0.4445, 0.0118, 0.9001], ["O", 0.8034, 0.4382, 0.5476], ["Y", 0.758, 0.6228, 0.5745], ["Ga", 0.3895, 0.0658, 0.8486], ["O", 0.9404, 0.9013, 0.8783], ["Y", 0.1879, 0.2676, 0.5582], ["O", 0.8166, 0.9763, 0.7632], ["O", 0.1907, 0.9392, 0.6526], ["Ga", 0.1416, 0.2915, 0.6894], ["Y", 0.2343, 0.8637, 0.7909], ["O", 0.3217, 0.4027, 0.5671], ["O", 0.7957, 0.2276, 0.4977], ["O", 0.1933, 0.0652, 0.9458], ["Y", 0.9013, 0.2947, 0.8462], ["O", 0.6867, 0.7564, 0.5045], ["O", 0.095, 0.1378, 0.6888], ["O", 0.5319, 0.5168, 0.5026], ["O", 0.9861, 0.4311, 0.4819], ["O", 0.1528, 0.3411, 0.7449], ["Ga", 0.4177, 0.0973, 0.7349], ["O", 0.509, 0.658, 0.8374], ["Y", 0.3657, 0.0121, 0.6267], ["Y", 0.22, 0.546, 0.6007], ["O", 0.8776, 0.7133, 0.6237], ["Y", 0.0691, 0.4616, 0.9067], ["Y", 0.7108, 0.1739, 0.7091], ["Ga", 0.7875, 0.8722, 0.8949], ["Ga", 0.0881, 0.5802, 0.7972], ["Ga", 0.4112, 0.8264, 0.7154], ["O", 0.015, 0.3931, 0.6761], ["O", 0.786, 0.441, 0.7126], ["O", 0.2585, 0.369, 0.6602], ["Ga", 0.4055, 0.3218, 0.6863], ["O", 0.6371, 0.1191, 0.4459], ["O", 0.2578, 0.4056, 0.8818], ["O", 0.8108, 0.4407, 0.805], ["O", 0.9804, 0.1203, 0.8252], ["O", 0.0988, 0.3249, 0.9613], ["O", 0.4058, 0.862, 0.5761], ["Ga", 0.206, 0.6895, 0.9245], ["O", 0.3693, 0.3678, 0.467], ["O", 0.6605, 0.9216, 0.8613], ["O", 0.1091, 0.6441, 0.4671], ["O", 0.4044, 0.4555, 0.7214], ["O", 0.5284, 0.1561, 0.8395], ["O", 0.3753, 0.6273, 0.5624], ["O", 0.5394, 0.0646, 0.5921], ["Ga", 0.8363, 0.6061, 0.9274], ["Ga", 0.4638, 0.4728, 0.5539], ["Y", 0.9119, 0.0846, 0.5409], ["O", 0.453, 0.8679, 0.6634], ["O", 0.0298, 0.001, 0.4947], ["O", 0.5669, 0.2969, 0.6749], ["Y", 0.5929, 0.891, 0.5445], ["O", 0.3128, 0.9647, 0.7338], ["O", 0.611, 0.4766, 0.8839], ["Y", 0.0288, 0.8056, 0.5247], ["O", 0.8715, 0.4668, 0.8959], ["O", 0.0289, 0.5799, 0.7408], ["O", 0.4893, 0.0357, 0.506], ["O", 0.2507, 0.8126, 0.4949], ["Y", 0.7121, 0.372, 0.9258], ["O", 0.5684, 0.2401, 0.9497], ["O", 0.6215, 0.5548, 0.767], ["O", 0.1698, 0.8985, 0.8536], ["O", 0.7586, 0.2293, 0.885], ["O", 0.0987, 0.6464, 0.8802], ["O", 0.3679, 0.1566, 0.6834], ["O", 0.047, 0.4312, 0.8191], ["O", 0.408, 0.9254, 0.818], ["O", 0.3332, 0.6089, 0.6515], ["O", 0.1, 0.6254, 0.6547], ["Y", 0.957, 0.0617, 0.6459], ["Y", 0.9621, 0.3876, 0.7483], ["Y", 0.9093, 0.3348, 0.6164], ["O", 0.8871, 0.8526, 0.4659], ["Y", 0.0803, 0.057, 0.8784], ["O", 0.206, 0.5469, 0.9548], ["Ga", 0.3051, 0.766, 0.5471], ["O", 0.2451, 0.5452, 0.7926], ["O", 0.432, 0.4101, 0.8171], ["O", 0.3638, 0.3634, 0.9731], ["O", 0.6093, 0.6608, 0.6783], ["O", 0.6276, 0.2817, 0.7642], ["Ga", 0.9425, 0.0771, 0.7726], ["Ga", 0.71, 0.3087, 0.5394], ["Y", 0.2255, 0.551, 0.7051], ["Y", 0.6359, 0.9228, 0.79], ["Y", 0.7005, 0.597, 0.8364], ["Ga", 0.048, 0.7898, 0.8611], ["O", 0.0189, 0.181, 0.5884], ["O", 0.1814, 0.2297, 0.4929], ["O", 0.7423, 0.0167, 0.6514], ["O", 0.782, 0.7096, 0.8884], ["Y", 0.2418, 0.2481, 0.9221], ["O", 0.7218, 0.5482, 0.9642], ["Y", 0.6186, 0.099, 0.8992], ["Y", 0.6353, 0.4714, 0.6609], ["Y", 0.4259, 0.5164, 0.8785], ["O", 0.1584, 0.7328, 0.5717]]}, "structure_after_r2scan": {"lattice_angstrom": [[11.361, 0.0, 0.0], [0.0, 11.361, 0.0], [0.0, 0.0, 31.777]], "sites_fractional": [["Ge", 0.9797, 0.9698, 0.4434], ["Ge", 0.25, 0.2764, 0.4476], ["Ge", 0.0163, 0.5231, 0.4406], ["Ge", 0.2232, 0.7313, 0.4459], ["Ge", 0.5066, 0.0341, 0.4493], ["Ge", 0.7431, 0.2248, 0.4449], ["Ge", 0.4781, 0.4709, 0.4534], ["Ge", 0.7494, 0.7705, 0.4532], ["Ge", 0.1276, 0.3856, 0.3986], ["Ge", 0.3621, 0.134, 0.4047], ["Ge", 0.1234, 0.8696, 0.3995], ["Ge", 0.3776, 0.6194, 0.4075], ["Ge", 0.6237, 0.374, 0.4066], ["Ge", 0.8803, 0.1217, 0.4006], ["Ge", 0.6146, 0.8794, 0.4065], ["Ge", 0.8582, 0.6282, 0.4057], ["Ge", 0.0037, 0.2518, 0.3572], ["Ge", 0.2503, 0.0007, 0.358], ["Ge", 0.9915, 0.7448, 0.3577], ["Ge", 0.2563, 0.5051, 0.3564], ["Ge", 0.4989, 0.2494, 0.3592], ["Ge", 0.7459, 0.9974, 0.3583], ["Ge", 0.4984, 0.7487, 0.3601], ["Ge", 0.7459, 0.4977, 0.3591], ["Ge", 0.125, 0.125, 0.3128], ["Ge", 0.375, 0.375, 0.3128], ["Ge", 0.125, 0.625, 0.3128], ["Ge", 0.375, 0.875, 0.3128], ["Ge", 0.625, 0.125, 0.3128], ["Ge", 0.875, 0.375, 0.3128], ["Ge", 0.625, 0.625, 0.3128], ["Ge", 0.875, 0.875, 0.3128], ["Ge", 0.0, 0.0, 0.2681], ["Ge", 0.25, 0.25, 0.2681], ["Ge", 0.0, 0.5, 0.2681], ["Ge", 0.25, 0.75, 0.2681], ["Ge", 0.5, 0.0, 0.2681], ["Ge", 0.75, 0.25, 0.2681], ["Ge", 0.5, 0.5, 0.2681], ["Ge", 0.75, 0.75, 0.2681], ["Ge", 0.125, 0.375, 0.2234], ["Ge", 0.375, 0.125, 0.2234], ["Ge", 0.125, 0.875, 0.2234], ["Ge", 0.375, 0.625, 0.2234], ["Ge", 0.625, 0.375, 0.2234], ["Ge", 0.875, 0.125, 0.2234], ["Ge", 0.625, 0.875, 0.2234], ["Ge", 0.875, 0.625, 0.2234], ["Ge", 0.0, 0.25, 0.1788], ["Ge", 0.25, 0.0, 0.1788], ["Ge", 0.0, 0.75, 0.1788], ["Ge", 0.25, 0.5, 0.1788], ["Ge", 0.5, 0.25, 0.1788], ["Ge", 0.75, 0.0, 0.1788], ["Ge", 0.5, 0.75, 0.1788], ["Ge", 0.75, 0.5, 0.1788], ["Ge", 0.125, 0.125, 0.1341], ["Ge", 0.375, 0.375, 0.1341], ["Ge", 0.125, 0.625, 0.1341], ["Ge", 0.375, 0.875, 0.1341], ["Ge", 0.625, 0.125, 0.1341], ["Ge", 0.875, 0.375, 0.1341], ["Ge", 0.625, 0.625, 0.1341], ["Ge", 0.875, 0.875, 0.1341], ["Ge", 0.0018, 0.9986, 0.0873], ["Ge", 0.2539, 0.2443, 0.0888], ["Ge", 0.0001, 0.5047, 0.0931], ["Ge", 0.2516, 0.7478, 0.0864], ["Ge", 0.5004, 0.0035, 0.0865], ["Ge", 0.7519, 0.2409, 0.0861], ["Ge", 0.4988, 0.5039, 0.0889], ["Ge", 0.7485, 0.7501, 0.0888], ["Ge", 0.1285, 0.383, 0.0513], ["Ge", 0.3665, 0.1168, 0.0381], ["Ge", 0.119, 0.8678, 0.0417], ["Ge", 0.3841, 0.6285, 0.0389], ["Ge", 0.6195, 0.3735, 0.046], ["Ge", 0.8835, 0.1171, 0.036], ["Ge", 0.6259, 0.8758, 0.0413], ["Ge", 0.8919, 0.6362, 0.0474], ["Ge", 0.992, 0.29, 0.0035], ["Ge", 0.2452, 0.9763, 0.9908], ["Ge", 0.0008, 0.7486, 0.9879], ["Ge", 0.2656, 0.478, 0.0011], ["Ge", 0.4803, 0.2685, 0.9979], ["Ge", 0.7817, 0.9536, 0.9921], ["Ge", 0.4826, 0.784, 0.9923], ["Ge", 0.7752, 0.4879, 0.0132], ["O", 0.742, 0.9912, 0.5579], ["O", 0.7374, 0.7435, 0.7887], ["O", 0.5518, 0.7643, 0.9444], ["O", 0.8591, 0.3681, 0.9871], ["O", 0.3386, 0.6811, 0.9011], ["Y", 0.2284, 0.3337, 0.812], ["O", 0.8674, 0.2063, 0.7536], ["O", 0.3609, 0.1943, 0.7757], ["O", 0.117, 0.7991, 0.9525], ["O", 0.9185, 0.6425, 0.5359], ["O", 0.9788, 0.9186, 0.5788], ["Ga", 0.4608, 0.1493, 0.5489], ["O", 0.5283, 0.7787, 0.75], ["Ga", 0.1557, 0.9913, 0.7066], ["O", 0.5624, 0.0402, 0.7405], ["O", 0.8449, 0.2038, 0.6639], ["Y", 0.4204, 0.5749, 0.7755], ["O", 0.5639, 0.5178, 0.5963], ["O", 0.7958, 0.4864, 0.6295], ["Y", 0.4667, 0.8164, 0.8852], ["O", 0.8031, 0.7065, 0.7101], ["O", 0.2958, 0.7134, 0.7408], ["O", 0.052, 0.4251, 0.5743], ["Ga", 0.4938, 0.2626, 0.8005], ["Ga", 0.6971, 0.411, 0.7626], ["O", 0.248, 0.1472, 0.8585], ["Y", 0.7434, 0.8155, 0.6549], ["O", 0.5413, 0.2905, 0.5416], ["O", 0.8736, 0.8358, 0.9742], ["O", 0.3581, 0.8731, 0.9762], ["O", 0.9433, 0.8849, 0.6813], ["O", 0.0483, 0.2515, 0.8886], ["Y", 0.911, 0.8063, 0.7533], ["Y", 0.9141, 0.5704, 0.6759], ["O", 0.0411, 0.7332, 0.8044], ["Ga", 0.951, 0.4838, 0.5329], ["Y", 0.4685, 0.6956, 0.6224], ["Ga", 0.6577, 0.6792, 0.7361], ["O", 0.7601, 0.2165, 0.5847], ["O", 0.7354, 0.9786, 0.9388], ["O", 0.0682, 0.958, 0.7566], ["Ga", 0.6875, 0.0815, 0.6037], ["Y", 0.0513, 0.7952, 0.629], ["O", 0.3165, 0.1316, 0.5738], ["O", 0.6412, 0.7695, 0.5964], ["O", 0.9672, 0.6163, 0.9567], ["O", 0.4368, 0.0043, 0.9013], ["O", 0.7973, 0.4333, 0.5475], ["Y", 0.7533, 0.6165, 0.5752], ["Ga", 0.3812, 0.058, 0.8497], ["O", 0.9324, 0.8948, 0.8792], ["Y", 0.1816, 0.2611, 0.5583], ["O", 0.8089, 0.9666, 0.7654], ["O", 0.1823, 0.9321, 0.6535], ["Ga", 0.133, 0.2843, 0.6906], ["Y", 0.2265, 0.8548, 0.7916], ["O", 0.3153, 0.3962, 0.5677], ["O", 0.7912, 0.224, 0.4984], ["O", 0.1877, 0.0581, 0.9475], ["Y", 0.8918, 0.2894, 0.8479], ["O", 0.6833, 0.7585, 0.503], ["O", 0.0868, 0.1302, 0.6896], ["O", 0.5288, 0.5124, 0.5031], ["O", 0.9844, 0.4264, 0.4817], ["O", 0.1427, 0.3321, 0.7464], ["Ga", 0.4095, 0.088, 0.7355], ["O", 0.5002, 0.6521, 0.8378], ["Y", 0.3575, 0.0041, 0.6268], ["Y", 0.2124, 0.5399, 0.6003], ["O", 0.8704, 0.7065, 0.6243], ["Y", 0.0627, 0.4545, 0.9073], ["Y", 0.7016, 0.1666, 0.7095], ["Ga", 0.7793, 0.8657, 0.8958], ["Ga", 0.0806, 0.5722, 0.7978], ["Ga", 0.4019, 0.8176, 0.7155], ["O", 0.0065, 0.3855, 0.6772], ["O", 0.7776, 0.4335, 0.7133], ["O", 0.2499, 0.3606, 0.661], ["Ga", 0.3966, 0.3135, 0.6868], ["O", 0.6448, 0.1046, 0.4481], ["O", 0.2496, 0.3972, 0.8831], ["O", 0.8009, 0.4317, 0.8059], ["O", 0.973, 0.1167, 0.8255], ["O", 0.0931, 0.3193, 0.9624], ["O", 0.4, 0.8553, 0.5763], ["Ga", 0.1981, 0.684, 0.9261], ["O", 0.367, 0.3673, 0.4668], ["O", 0.652, 0.9151, 0.8623], ["O", 0.1024, 0.641, 0.4654], ["O", 0.3937, 0.4472, 0.7221], ["O", 0.5185, 0.1502, 0.8408], ["O", 0.3688, 0.6206, 0.5624], ["O", 0.532, 0.0587, 0.5922], ["Ga", 0.8302, 0.6003, 0.9279], ["Ga", 0.4573, 0.466, 0.5536], ["Y", 0.906, 0.0772, 0.5415], ["O", 0.4432, 0.8592, 0.6634], ["O", 0.0252, 0.9969, 0.4956], ["O", 0.5582, 0.2906, 0.6758], ["Y", 0.5883, 0.8867, 0.5448], ["O", 0.3045, 0.9554, 0.7346], ["O", 0.5996, 0.4708, 0.885], ["Y", 0.0249, 0.7992, 0.5239], ["O", 0.8636, 0.4596, 0.8969], ["O", 0.0215, 0.5718, 0.7415], ["O", 0.4845, 0.0312, 0.5056], ["O", 0.2419, 0.805, 0.4953], ["Y", 0.7005, 0.3673, 0.9269], ["O", 0.5571, 0.2347, 0.9502], ["O", 0.6124, 0.5471, 0.7677], ["O", 0.1609, 0.8922, 0.8539], ["O", 0.7496, 0.2242, 0.8868], ["O", 0.0918, 0.6412, 0.8818], ["O", 0.3615, 0.1475, 0.684], ["O", 0.0387, 0.4239, 0.8205], ["O", 0.3987, 0.9174, 0.8191], ["O", 0.3255, 0.6019, 0.6512], ["O", 0.092, 0.6176, 0.6546], ["Y", 0.9488, 0.0562, 0.6467], ["Y", 0.9525, 0.3796, 0.7493], ["Y", 0.9031, 0.3287, 0.6167], ["O", 0.8848, 0.8512, 0.4649], ["Y", 0.072, 0.0519, 0.8787], ["O", 0.1989, 0.5404, 0.9561], ["Ga", 0.2992, 0.7595, 0.5471], ["O", 0.2383, 0.5389, 0.7962], ["O", 0.4229, 0.4021, 0.8174], ["O", 0.3571, 0.3594, 0.9753], ["O", 0.6023, 0.6517, 0.6781], ["O", 0.6183, 0.274, 0.7648], ["Ga", 0.9333, 0.0699, 0.7733], ["Ga", 0.7033, 0.3036, 0.5396], ["Y", 0.2174, 0.5441, 0.7042], ["Y", 0.6268, 0.913, 0.7908], ["Y", 0.69, 0.5904, 0.8368], ["Ga", 0.0397, 0.7832, 0.8617], ["O", 0.0107, 0.1742, 0.5891], ["O", 0.1826, 0.2275, 0.493], ["O", 0.7317, 0.0109, 0.6529], ["O", 0.7735, 0.7031, 0.8889], ["Y", 0.2349, 0.2399, 0.9236], ["O", 0.7163, 0.5431, 0.9647], ["Y", 0.6103, 0.0925, 0.8999], ["Y", 0.6288, 0.4632, 0.6606], ["Y", 0.4144, 0.5107, 0.8782], ["O", 0.1529, 0.7263, 0.572]]}, "definitions": "The barrier for holes is the channel's valence edge less the insulator's, and that for electrons is the insulator's conduction edge less the channel's. By our own rule, the glass's valence edge passes over one filled level for every 20 anions, which in oxides usually puts it 0.2 to 0.7 eV under the highest, and with nitrogen can put it further. Its conduction edge passes over up to as many empty levels that are spread over fewer than ten atoms.", "run_times": ["r²SCAN and HSE06 on the channel's crystal in our DFT code (8 atoms): 44 s on 16 vCPUs (Intel Xeon).", "melt, quench and vibrations of the glass with PET-MAD, 6 runs (105 atoms): 2,072 to 2,583 s each on 4 vCPUs (AMD EPYC).", "r²SCAN relaxation of the glass in our DFT code, 6 runs (105 atoms): 153 to 570 s each on 16 vCPUs (AMD EPYC, Intel Xeon).", "levels of the glass in our DFT code, once with HSE06 and twice with dielectric-dependent PBE0, 6 runs (105 atoms): 259 to 563 s each on 16 vCPUs (AMD EPYC, Intel Xeon).", "melt and quench of the insulator on the channel with PET-MAD, 10 runs (234 atoms): 1,064 to 2,291 s each on 16 vCPUs (AMD EPYC).", "r²SCAN relaxation of the stack in our DFT code, 10 runs (234 atoms): 254 to 407 s each on 16 vCPUs (AMD EPYC, Intel Xeon)."]}